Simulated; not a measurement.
{"formula": "HoMnO3", "space_group": "P6_3cm", "property": "the elastic constants, and the bulk, shear and Young's moduli", "method": {"name": "small strains, starting from the crystal as relaxed in PBE", "program": "our DFT code", "run_in": "PBE", "as_run": ["Our DFT code strained the relaxed crystal, in PBE."], "in_general": "The cell is strained slightly along each independent direction, its atoms are relaxed, and the elastic constants are read from the stresses, in the ground state's own method and magnetic order. The moduli are Hill's means for a dense polycrystal at 0 K. They say how a perfect crystal gives at first, and nothing of when it yields or breaks. Our DFT code, VASP or ABINIT gives the forces and stresses, and our own scripts fit the constants to them. Outside our DFT code they also relax the atoms, and they correct VASP's stress for its cutoff.", "caveats": ["Our PAW files hold the 4f electrons of Ho in the core, as those of a trivalent ion, so its 4f moments and levels are left out unless a method treats that shell by name."]}, "notes": ["Our DFT code strained the relaxed crystal, in PBE."], "structure": {"cell": {"a": 6.122, "c": 11.483}, "sites": [["Ho", "2a", 0, 0, 0], ["Ho", "4b", "1/3", "2/3", 0.0474], ["Mn", "6c", 0.3339, 0, 0.2772], ["O", "2a", 0, 0, 0.3003], ["O", "4b", "1/3", "2/3", 0.2573], ["O", "6c", 0.3053, 0, 0.1139], ["O", "6c", 0.3606, 0, 0.4401]], "relaxed_in": "PBE", "starting_structure": "a measured one from the Crystallography Open Database"}, "values": {"bulk_modulus_in_GPa": 156, "shear_modulus_in_GPa": 73, "Young's_modulus_in_GPa": 188}, "notes_on_the_results": {"notes": ["Elastic constants in GPa (atoms relaxed under strains of about 1%, x along a and y in the plane of a and b, averaged over magnetic domains): C₁₁ = 215, C₁₂ = 102, C₁₃ = 122, C₃₃ = 314, C₄₄ = 91.9.", "A polycrystal, by Hill's mean: bulk modulus 156 GPa, shear modulus 72.5 GPa, Young's modulus 188 GPa, Poisson's ratio 0.30."]}, "run_times": {"this_calculation": ["Our DFT code, PBE relaxation in a fixed cell for the elastic constants, 9 runs (30 atoms, 144 k-points, spin-polarised): from 7.7 min (5 steps) to 26 min (11 steps) on 16 vCPUs, summing to 2.7 h."]}}